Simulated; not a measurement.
{"formula": "Pb2EuAl3O8", "space_group": "Pn-3m", "property": "Mössbauer parameters", "of": {"nucleus": "151Eu"}, "method": {"name": "r²SCAN", "program": "dft", "known_error": "In our tests its isomer shifts missed 26 measured ones by 1.3 mm/s on average, of a range of 14."}, "notes": ["The parameters are for atoms at rest. Velocities are for the γ ray of 21.54 keV. The coupling is eQVzz, for the ground level's tabulated quadrupole moment Q of +903 mb (Stone, IAEA, INDC(NDS)-0833, 2021).", "The isomer shift is against EuF₃, from the density at the nucleus by a straight line that is fitted to the measured shifts of 26 sites. It spreads the shifts of Eu(II) about half as widely again as they are measured. For Eu(III) it has held only in oxides and a fluoride. Beside Cl and Br, r²SCAN left that ion partly divalent, and its shift 4 mm/s too low. We haven't compared this nucleus's calculated couplings with measured ones.", "Spin–orbit coupling is left out, which can move the gradients at and beside Pb and Eu. In our tests it moved some heavy elements' by next to nothing, and Bi's in Bi₂Se₃ by over half.", "The gradients are those of the magnetic state, whose order, uneven filling of the orbitals or slight distortion can give a site a gradient or an asymmetry that the structure's symmetry forbids.", "The remaining notes are on the crystal's structure and ground state.", "r²SCAN puts Eu's filled 4f levels too high, which narrows the gap of a compound of divalent Eu or closes it, and its volume can be 5% too small. It also binds trivalent Eu too weakly, by about 0.6 eV for each Eu atom beyond its usual error, in our test against measurement.", "Beside the open 4f shell of trivalent Ce, Eu or Yb, the gap in r²SCAN usually opens at the 4f levels, and was 4 to 8 times too narrow in our tests on five oxides.", "r²SCAN can choose the wrong magnetic order, or give one to a crystal that really has none."], "caution": "The crystal's structure or ground state is in some doubt; see the notes after the results.", "values": {"sites": {"Eu": {"isomer_shift_mm_per_s": 0.3, "quadrupole_coupling_mm_per_s": null}}}, "structure": {"origin_choice": 2, "cell": {"a": 9.494}, "sites": [["Pb", "8e", 0.384, 0.384, 0.384], ["Eu", "4b", 0, 0, 0], ["Al", "12f", 0.5, 0.25, 0.75], ["O", "8e", 0.1397, 0.1397, 0.1397], ["O", "24k", 0.0925, 0.0925, 0.7628]], "relaxed_in": "r²SCAN", "starting_structure": "a measured one from the Crystallography Open Database"}, "ground_state": {"method": "r²SCAN", "program": "dft", "energy_above_hull_meV_per_atom": 16, "magnetic_order": "ferromagnetic", "kind_of_order_is_decided_in_this_method": false}, "notes_on_the_results": {"notes": ["At Eu the calculation gives a quadrupole coupling eQVzz of −15.34 mm/s, from Vzz = −12.2 along ⟨111⟩ (towards a neighbouring O) and η = 0, with Vzz in 10²¹ V/m².", "No quadrupole coupling is given as a value, since the f shell isn't half full, and this calculation can't be relied on for which of its orbitals are filled.", "No hyperfine field is given, since in our tests at Eu and Gd its contact part was 3 to 8 times the whole measured field.", "The remaining notes are on the crystal's structure and ground state.", "Its Eu has a moment of about 6 μB, which marks it as trivalent, or nearly so. The real trivalent ion has no moment in its ground state, since its orbital moment, which is left out here, cancels its spin. r²SCAN also puts its one empty majority-spin 4f level at or just above the Fermi level, which closes any real gap or makes it far too narrow.", "The magnetic order is undecided, since the lowest states are too close to rank with confidence.", "The gap depends on the order: in r²SCAN and on the same k-points, another state, with opposed spins and no net moment, has a gap that is 0.06 eV wider.", "The ground state's band edges weren't searched for again with spin–orbit coupling, so its gap with that may be too wide."]}, "run_times": {"this_property": ["r²SCAN single point with electric field gradients (56 atoms, 54 k-points, spin-polarised): 57 s on 16 vCPUs (AMD EPYC)."]}}